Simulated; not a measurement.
{"material": "monolayer antimonene on Au(100)", "family": "contacts to monolayer semiconductors", "design": {"channel": "antimonene", "contact": "Au", "face": "(100)"}, "system": "monolayer antimonene on Au(100)", "channel": "antimonene", "contact": "Au", "contact_structure": "fcc", "contact_face": "(100)", "method": "One unstrained sheet on a slab of the contact, relaxed in r²SCAN+rVV10 by our DFT code, with 0.1 eV of Gaussian smearing, from a structure that the learned potential PET-MAD had chosen and relaxed. The free sheet's HSE06 band edges, with spin–orbit shifts from r²SCAN in VASP, are placed by the electrostatic potential at the sheet's innermost atoms. The values are the cells' weighted mean.", "check_against_measurements": {"summary": "Against published spectra of 18 monolayers on clean conductors (such as those of Bruix et al.), hole barriers were 0.20 eV off (root mean square, and 0.64 at worst), and the change from one channel to another 0.13 eV off, while three monolayer transistors' electron barriers (Xing et al. and Liu et al.) were 0.16 to 0.63 eV under the calculated ones. The change from one contact to another is much less sure: in those spectra it was 0.23 eV off, no better than predicting no change (0.20), and in devices, mostly of thicker flakes that were calculated as one sheet, it was 0.34 eV off against 0.42, a gain that rests on one laboratory's series, with only 5 of 14 large calculated changes measured at half their size or more. One more measured contact gave no result, as its relaxation didn't settle. A later comparison, with one spectrum each of MoSSe, WSSe, PtTe₂, phosphorene, arsenene and PbI₂ (such as that of Sakano et al.), was worse: their hole barriers were 0.38 eV off (0.73 for phosphorene), and a change of channel 0.41 eV, against 0.73 for predicting none. Beyond those, only the dichalcogenides of Mo and W, PtSe₂, InSe and GaSe were compared. The other properties, the metallic compounds and most of the other contacts weren't.", "properties": {"electron barrier": {"bar": "missed, with an error of 0.23 eV in a change of contact in spectra, against 0.20 for predicting no change, though it met the bar in devices and, over all the spectra, for a change of channel", "least_change_taken_as_resolved": "0.45 eV"}, "hole barrier": {"bar": "missed, with an error of 0.23 eV in a change of contact in spectra, against 0.20 for predicting no change, though it met the bar in devices and, over all the spectra, for a change of channel", "least_change_taken_as_resolved": "0.45 eV"}}, "failed": {"a barrier's change between two contacts, against spectra": "an error in a change of 0.23 eV, against a bar of 0.40 and 0.20 for predicting no change, though it beat that against devices"}}, "limits": "This is an ideal, clean and static contact to an undoped sheet, unlike a metal that is evaporated straight onto one. The free sheet's edges are moved rigidly, which leaves out the contact's screening of the gap and the mixing of their states. Barriers read from transistors can be far lower. Only pure Fe, Co and Ni have spin, and no charge density wave is looked for, though a contact's free top layer can relax into one. The sheet can shift one thin slab's work function by up to about 0.3 eV.", "caution": "Some of these results are doubtful; see the notes after them.", "definitions": "The electron barrier is the sheet's conduction edge less the Fermi level, and the hole barrier the Fermi level less its valence edge. The spacing is between the two facing planes of atoms. The work of separation parts the two without letting either relax.", "free_sheet": {"structure": "buckled honeycomb", "lattice_A": [4.071, 4.071], "ionisation_energy_eV": 4.9, "electron_affinity_eV": 3.431}, "values": {"electron_barrier_eV": 0.771, "hole_barrier_eV": 0.698, "work_function_of_slab_underside_eV": 5.147, "vacuum_level_change_on_adding_sheet_eV": -0.835, "rigid_work_of_separation_J_per_m2": 1.072, "spacing_between_outer_planes_A": 2.441}, "cells": [{"contact_thickness": "5 planes", "contact_strains": [0.0318, -0.0071], "area_A2": 43.05, "weight": 0.5, "values": {"electron_barrier_eV": 0.784, "hole_barrier_eV": 0.686, "work_function_of_slab_underside_eV": 5.155, "vacuum_level_change_on_adding_sheet_eV": -0.835, "rigid_work_of_separation_J_per_m2": 1.037, "spacing_between_outer_planes_A": 2.449}, "largest_force_eV_per_A": 0.01, "structure_from_learned_potential": {"cell_A": [[4.071, 0.0, 0.0], [-2.035, 10.576, 0.0], [0.0, 0.0, 26.417]], "symbols": ["Sb", "Sb", "Sb", "Sb", "Sb", "Sb", "Au", "Au", "Au", "Au", "Au", "Au", "Au", "Au", "Au", "Au", "Au", "Au", "Au", "Au", "Au", "Au", "Au", "Au", "Au", "Au", "Au", "Au", "Au", "Au", "Au"], "positions_A": [[3.5, -0.017, 17.85], [5.518, 1.263, 19.417], [5.436, 3.47, 17.526], [7.443, 4.707, 19.164], [3.449, 7.127, 17.57], [5.528, 8.14, 19.379], [2.102, 2.103, 15.173], [0.046, 0.002, 15.218], [1.968, 6.322, 15.224], [-0.031, 4.272, 15.154], [0.014, 8.485, 15.182], [0.0, 2.115, 13.139], [2.035, 0.0, 13.139], [0.0, 6.346, 13.139], [2.035, 4.23, 13.139], [2.035, 8.461, 13.139], [2.035, 2.115, 11.081], [0.0, 0.0, 11.081], [2.035, 6.346, 11.081], [0.0, 4.23, 11.081], [0.0, 8.461, 11.081], [0.0, 2.115, 9.019], [2.035, 0.0, 9.019], [0.0, 6.346, 9.019], [2.035, 4.23, 9.019], [2.035, 8.461, 9.019], [2.035, 2.115, 7.0], [0.0, 0.0, 7.0], [2.035, 6.346, 7.0], [0.0, 4.23, 7.0], [0.0, 8.461, 7.0]]}, "structure_after_dft": {"cell_A": [[4.071, 0.0, 0.0], [-2.035, 10.576, 0.0], [0.0, 0.0, 26.417]], "symbols": ["Sb", "Sb", "Sb", "Sb", "Sb", "Sb", "Au", "Au", "Au", "Au", "Au", "Au", "Au", "Au", "Au", "Au", "Au", "Au", "Au", "Au", "Au", "Au", "Au", "Au", "Au", "Au", "Au", "Au", "Au", "Au", "Au"], "positions_A": [[3.475, -0.049, 17.774], [5.493, 1.208, 19.329], [5.437, 3.424, 17.471], [7.458, 4.687, 19.064], [3.389, 7.098, 17.487], [5.457, 8.112, 19.28], [2.102, 2.1, 15.116], [0.044, -0.003, 15.147], [1.966, 6.335, 15.14], [-0.018, 4.254, 15.11], [-0.001, 8.492, 15.126], [0.0, 2.115, 13.105], [2.035, 0.0, 13.105], [0.0, 6.346, 13.105], [2.035, 4.23, 13.105], [2.035, 8.461, 13.105], [2.035, 2.115, 11.089], [0.0, 0.0, 11.089], [2.035, 6.346, 11.089], [0.0, 4.23, 11.089], [0.0, 8.461, 11.089], [0.0, 2.115, 9.076], [2.035, 0.0, 9.076], [0.0, 6.346, 9.076], [2.035, 4.23, 9.076], [2.035, 8.461, 9.076], [2.035, 2.115, 7.096], [0.0, 0.0, 7.096], [2.035, 6.346, 7.096], [0.0, 4.23, 7.096], [0.0, 8.461, 7.096]]}}, {"contact_thickness": "6 planes", "contact_strains": [0.0318, -0.0071], "area_A2": 43.05, "weight": 0.5, "values": {"electron_barrier_eV": 0.759, "hole_barrier_eV": 0.71, "work_function_of_slab_underside_eV": 5.138, "vacuum_level_change_on_adding_sheet_eV": -0.836, "rigid_work_of_separation_J_per_m2": 1.108, "spacing_between_outer_planes_A": 2.432}, "largest_force_eV_per_A": 0.011, "structure_from_learned_potential": {"cell_A": [[4.071, 0.0, 0.0], [-2.035, 10.576, 0.0], [0.0, 0.0, 28.487]], "symbols": ["Sb", "Sb", "Sb", "Sb", "Sb", "Sb", "Au", "Au", "Au", "Au", "Au", "Au", "Au", "Au", "Au", "Au", "Au", "Au", "Au", "Au", "Au", "Au", "Au", "Au", "Au", "Au", "Au", "Au", "Au", "Au", "Au", "Au", "Au", "Au", "Au", "Au"], "positions_A": [[3.492, -0.012, 19.92], [5.509, 1.268, 21.487], [5.432, 3.474, 19.595], [7.438, 4.712, 21.233], [3.449, 7.133, 19.643], [5.529, 8.148, 21.452], [2.099, 2.101, 17.244], [0.052, 0.003, 17.29], [1.968, 6.323, 17.296], [-0.034, 4.274, 17.224], [0.018, 8.485, 17.252], [0.0, 2.115, 15.213], [2.035, 0.0, 15.213], [0.0, 6.346, 15.213], [2.035, 4.23, 15.213], [2.035, 8.461, 15.213], [2.035, 2.115, 13.15], [0.0, 0.0, 13.15], [2.035, 6.346, 13.15], [0.0, 4.23, 13.15], [0.0, 8.461, 13.15], [0.0, 2.115, 11.083], [2.035, 0.0, 11.083], [0.0, 6.346, 11.083], [2.035, 4.23, 11.083], [2.035, 8.461, 11.083], [2.035, 2.115, 9.019], [0.0, 0.0, 9.019], [2.035, 6.346, 9.019], [0.0, 4.23, 9.019], [0.0, 8.461, 9.019], [0.0, 2.115, 7.0], [2.035, 0.0, 7.0], [0.0, 6.346, 7.0], [2.035, 4.23, 7.0], [2.035, 8.461, 7.0]]}, "structure_after_dft": {"cell_A": [[4.071, 0.0, 0.0], [-2.035, 10.576, 0.0], [0.0, 0.0, 28.487]], "symbols": ["Sb", "Sb", "Sb", "Sb", "Sb", "Sb", "Au", "Au", "Au", "Au", "Au", "Au", "Au", "Au", "Au", "Au", "Au", "Au", "Au", "Au", "Au", "Au", "Au", "Au", "Au", "Au", "Au", "Au", "Au", "Au", "Au", "Au", "Au", "Au", "Au", "Au"], "positions_A": [[3.454, -0.024, 19.823], [5.472, 1.237, 21.379], [5.451, 3.447, 19.512], [7.469, 4.704, 21.118], [3.383, 7.11, 19.527], [5.457, 8.126, 21.319], [2.1, 2.087, 17.182], [0.055, 0.001, 17.208], [1.966, 6.333, 17.199], [-0.025, 4.252, 17.17], [0.008, 8.504, 17.186], [0.0, 2.115, 15.157], [2.035, 0.0, 15.157], [0.0, 6.346, 15.157], [2.035, 4.23, 15.157], [2.035, 8.461, 15.157], [2.035, 2.115, 13.141], [0.0, 0.0, 13.141], [2.035, 6.346, 13.141], [0.0, 4.23, 13.141], [0.0, 8.461, 13.141], [0.0, 2.115, 11.124], [2.035, 0.0, 11.124], [0.0, 6.346, 11.124], [2.035, 4.23, 11.124], [2.035, 8.461, 11.124], [2.035, 2.115, 9.11], [0.0, 0.0, 9.11], [2.035, 6.346, 9.11], [0.0, 4.23, 9.11], [0.0, 8.461, 9.11], [0.0, 2.115, 7.124], [2.035, 0.0, 7.124], [0.0, 6.346, 7.124], [2.035, 4.23, 7.124], [2.035, 8.461, 7.124]]}}], "notes_on_the_results": {"notes": ["the sheet is chemically bound, by over 1 J/m², so mixed states may lie in its gap, and the barriers only say where the free sheet's edges would lie"]}, "run_times": ["starting structure from the learned potential PET-MAD, 2 runs (31 to 36 atoms): 28 to 37 s each on 16 vCPUs (AMD EPYC).", "r²SCAN+rVV10 relaxation in our DFT code, 2 runs (31 to 36 atoms): 122 to 163 s each on 16 vCPUs (AMD EPYC).", "r²SCAN+rVV10 single point in our DFT code, 2 runs (31 to 36 atoms): 111 to 121 s each on 16 vCPUs (AMD EPYC, Intel Xeon).", "r²SCAN+rVV10 single points on the whole and its two parts in our DFT code, 2 runs (31 to 36 atoms): 97 to 98 s each on 16 vCPUs (AMD EPYC)."]}